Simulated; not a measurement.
{"subject": "A step of wet etching: the Si–O bond of Si(CH₃)(OH)₂–OSiH₃, attacked in water by H₂F₃⁻, with 3 further water molecules", "context": "The cluster is a free molecule that stands for one site of a low-k organosilicate, with no lattice to hold it. The etchant is met in concentrated HF. Clusters and etchants are crossed systematically, so this needn't be a workable etch, and one step's rate isn't a film's etch rate.", "cluster_smiles": "C[Si:1](O)(O)[O:2][SiH3]", "etchant_smiles": "[F-:3].F.F", "numbered_atoms": "1 is the centre, 2 leaves it, and 3 or an atom like it attacks. Protons on N, O, S and halogens are free to move, so the names are of the starting forms.", "total_charge": -1, "method": {"search": "A learned potential (OrbMol-v2), with a correction for the solvent that we fitted to DFT, searched at random for the complexes, intermediates and saddles, with protons passing directly or by way of the other molecules. It kept only paths on which the named etchant breaks the named bond, though a water may bind the centre too, and which leave the cluster's other bonds whole. So an attack by another of the molecules, on another bond or on a capping group may be faster. Most of that search ran on a quicker network that we taught to copy the potential, which then refined the lowest. All structures are closed shells, so no path by way of radicals, or of the solid's own electrons and holes, was searched.", "structures_and_vibrations": "B3LYP-D4 in PySCF, in a C-PCM continuum of water with SMD's radii (but at least 2 Å for metals), then converged the lowest candidates, followed each saddle downhill to both its ends by relaxations in short steps, and gave the vibrations, by differences of its forces. Its basis is def2-SVP on H to F, and def2-TZVP on heavier atoms without the main groups' f functions, with diffuse functions on N, chalcogens and halogens. Every structure, vibration and energy here is from DFT or beyond. ", "energies": "Final energies are single points by PySCF, in the def2-TZVPD basis with density fitting, in SMD's continuum of water at 25 °C, with SMD18's radii for Br and I and at least 2 Å for each metal. Elements past Kr have def2's scalar-relativistic core potentials, and there is no other relativity, no spin–orbit coupling and no counterpoise correction. The second continuum is C-PCM, with 1.2 times the van der Waals radii (1.32 Å for H, and at least 2.4 Å for metals) and no surface tensions. The values in a vacuum are on the same structures. There most ions with two or more negative charges don't bind their last electrons, which only the basis holds in. CCSD(T) is a composite estimate of its basis limit in a vacuum, with ωB97M-V's solvation energy added: Hartree–Fock in quadruple zeta, MP2's correlation extrapolated from triple and quadruple zeta (both by PySCF), and Psi4's DLPNO-CCSD(T) less its local MP2 in triple zeta, with its normal cut-offs, but for a tight one on pairs and looser ones on triples. The bases are jun-cc-pV(n+d)Z for H, B to F and Al to Cl, cc-pwCVnZ for the d block, and aug-cc-pwCVnZ less its highest diffuse shell for the heavier p block, with core potentials from Cu on. The d block's outer cores and the heavier p block's d shells are correlated, and other cores are frozen. On 14 small reactions of ours, the local approximation was 0.014 eV (0.6% of their mean size) from canonical CCSD(T) on average, and at most 0.04 eV (3%), and bound every complex a little too weakly.", "charges_and_bond_orders": "Charges, Wiberg's bond orders (both in intrinsic atomic orbitals) and frontier levels are ωB97M-V's in SMD. Atoms are numbered by their lines in that point's own structure, and angles are in degrees.", "free_energies": "A free energy adds to each method's energy the zero-point and thermal terms of a rigid rotor and harmonic oscillator, with Grimme's free-rotor entropy for soft modes, at 1 mol/L. Each state is the lowest arrangement that was found for it, with no symmetry number or entropy of conformers, so values are for one bond. Changes of conformer and of hydrogen bonds, the moves of protons away from an intermediate's centre or within the reactants' and products' complexes, and a metal's uptake of water are all taken to be fast.", "barriers_and_rates": "The barrier is the largest rise in free energy along the path, from the separate reactants, their complex, or any intermediate that is reached before that rise's top. B3LYP-D4, with estimated thermal terms, judges which minima off the path are so reached. But where such a minimum seemed deep enough to raise the barrier, and its way in lay within about 30 kJ/mol of that top, ωB97M-V at 25 °C settles it for all methods. Every method's barrier is along the path that is lowest by ωB97M-V, which needn't be its own lowest. Rates are Eyring's, with no tunnelling or recrossing. The continuum is that of pure water at 25 °C at every temperature, which is a rough stand-in for a hot or concentrated bath, and its own entropy is counted in the energy. Bringing molecules together costs a gas's entropy here, so a barrier from the separate reactants probably grows too fast with temperature, by roughly 15 kJ/mol in 100 K, and these rates give no reliable activation energy."}, "known_errors": "These calculations missed their check against measurements, in every method. On 31 measured rates of molecules in water, ωB97M-V's barriers are 13 kJ/mol (17%) off on average, which is over a hundredfold in rate. It orders 49 of 53 clearly different pairs of molecules' rates rightly, but its differences are about as far off as the measured ones are large. Against 19 etch rates of Si, Ge and their compounds, each taken as one site's barrier, it's 27 kJ/mol (30%) off, and orders only 16 of 21 clear pairs rightly, so it doesn't predict selectivities. Its 22 activation energies are 30 kJ/mol (51%) too low on average. No molecule tested an oxidation, fluoride's attack on Si, or any bond of Si or Ge but Si–O, and nothing tested HfO₂, ZrO₂, a low-k film or any III–V compound but AlN. For Si–O bonds, ωB97M-V's barriers are 13 kJ/mol (19%) too high on average for four methylsiloxanes with H₃O⁺ and OH⁻, but 30 (30%) too low against six etch rates of silica. In our own tests, three new searches in place of the one, with an earlier and less thorough way of following them up, moved 102 barriers by 4 kJ/mol (6%) on average, 13 of them by over 10, and by at most 26. Converging and vibrating the structures again in a triple-zeta basis on every atom moved 21 smaller cases' barriers by 1.2 kJ/mol (1.4%) on average, and by at most 4. The forces leave out the grid's response. Adding it, on a finer grid, moved 34 structures' free energies by 0.3 kJ/mol on average (0.4% of a typical barrier), and by at most 3.", "separate_reactants": {"about": "The zero of every level is the cluster alone at 1 mol/L, and the etchant together with its waters at 1 mol/L, each in the continuum.", "cluster": {"centre": "Si2", "centre's_charge": 1.86, "centre's_neighbours": [{"atoms": "Si2–O5", "group": "O(Si), which leaves", "length_ang": 1.635, "bond_order": 0.72, "charge": -1.02, "hydrogen_bonds_accepted": 0}, {"atoms": "Si2–C1", "group": "CH₃", "length_ang": 1.839, "bond_order": 0.8, "charge": -0.94, "angle_from_the_leaving_atom": 112}, {"atoms": "Si2–O3", "group": "OH", "length_ang": 1.648, "bond_order": 0.75, "charge": -0.91, "hydrogen_bonds_accepted": 0, "angle_from_the_leaving_atom": 110}, {"atoms": "Si2–O4", "group": "OH", "length_ang": 1.653, "bond_order": 0.74, "charge": -0.92, "hydrogen_bonds_accepted": 0, "angle_from_the_leaving_atom": 104}], "highest_filled_eV": -10.98, "lowest_empty_eV": 0.73}, "etchant_with_its_waters": {"molecules": "HF₂⁻ + HF + 3 H₂O", "highest_filled_eV": -11.493}}, "mechanism": "associative: the centre takes a new group, and the bond breaks afterwards", "lowest_path_found": [{"point": "the reactants' complex", "molecules": "Si₂CH₈O₃ + HF₂⁻ + HF + 3 H₂O", "free_energy_at_25_C_kJ_per_mol": {"ωB97M-V": 9.3, "PBE0-D3(BJ)": 6.1, "r²SCAN-D4": -1.0, "LC-ωPBE-D3(BJ)": 14.2, "ωB97M-V in C-PCM": 12.2}, "energy_without_thermal_terms_by_ωB97M-V_kJ_per_mol": -55.4, "centre": "Si2", "centre's_charge": 1.84, "centre's_neighbours": [{"atoms": "Si2–O5", "group": "O(Si), which leaves", "length_ang": 1.642, "bond_order": 0.71, "charge": -1.02, "hydrogen_bonds_accepted": 0}, {"atoms": "Si2–C1", "group": "CH₃", "length_ang": 1.842, "bond_order": 0.8, "charge": -0.94, "angle_from_the_leaving_atom": 110}, {"atoms": "Si2–O3", "group": "OH", "length_ang": 1.654, "bond_order": 0.73, "charge": -0.9, "hydrogen_bonds_accepted": 1, "angle_from_the_leaving_atom": 110}, {"atoms": "Si2–O4", "group": "OH", "length_ang": 1.64, "bond_order": 0.77, "charge": -0.94, "hydrogen_bonds_accepted": 0, "angle_from_the_leaving_atom": 105}]}, {"point": "saddle 1", "what": "Between the two ends of its descents, Si2–F7 forms and H21 moves from F8 to O4.", "unstable_mode_per_cm": "122i", "that_mode_mostly_changes": ["Si2–F7"], "free_energy_at_25_C_kJ_per_mol": {"ωB97M-V": 51.7, "PBE0-D3(BJ)": 60.1, "r²SCAN-D4": 50.6, "LC-ωPBE-D3(BJ)": 61.2, "ωB97M-V in C-PCM": 54.1}, "energy_without_thermal_terms_by_ωB97M-V_kJ_per_mol": -15.8, "centre": "Si2", "centre's_charge": 1.81, "centre's_neighbours": [{"atoms": "Si2–O5", "group": "O(Si), which leaves", "length_ang": 1.652, "bond_order": 0.71, "charge": -1.01, "hydrogen_bonds_accepted": 0}, {"atoms": "Si2–C1", "group": "CH₃", "length_ang": 1.855, "bond_order": 0.8, "charge": -0.92, "angle_from_the_leaving_atom": 120}, {"atoms": "Si2–O3", "group": "OH", "length_ang": 1.671, "bond_order": 0.71, "charge": -0.88, "hydrogen_bonds_accepted": 1, "angle_from_the_leaving_atom": 116}, {"atoms": "Si2–O4", "group": "OH", "length_ang": 1.731, "bond_order": 0.58, "charge": -0.83, "hydrogen_bonds_accepted": 1, "angle_from_the_leaving_atom": 96}, {"atoms": "Si2–F7", "group": "F", "length_ang": 2.13, "bond_order": 0.23, "charge": -0.62, "hydrogen_bonds_accepted": 1, "angle_from_the_leaving_atom": 83}], "other_changing_bonds": [{"atoms": "O4–H21", "length_ang": 1.301, "bond_order": 0.34}, {"atoms": "F8–H21", "length_ang": 1.068, "bond_order": 0.48}]}, {"point": "intermediate 1", "what": "an adduct", "molecules": "Si₂CH₉O₃F + HF₂⁻ + 3 H₂O", "free_energy_at_25_C_kJ_per_mol": {"ωB97M-V": 28.3, "PBE0-D3(BJ)": 36.4, "r²SCAN-D4": 26.2, "LC-ωPBE-D3(BJ)": 37.3, "ωB97M-V in C-PCM": 30.4}, "energy_without_thermal_terms_by_ωB97M-V_kJ_per_mol": -43.0, "centre": "Si2", "centre's_charge": 1.83, "centre's_neighbours": [{"atoms": "Si2–O5", "group": "O(Si), which leaves", "length_ang": 1.665, "bond_order": 0.69, "charge": -1.02, "hydrogen_bonds_accepted": 0}, {"atoms": "Si2–C1", "group": "CH₃", "length_ang": 1.863, "bond_order": 0.79, "charge": -0.92, "angle_from_the_leaving_atom": 121}, {"atoms": "Si2–O3", "group": "OH", "length_ang": 1.684, "bond_order": 0.69, "charge": -0.88, "hydrogen_bonds_accepted": 1, "angle_from_the_leaving_atom": 118}, {"atoms": "Si2–O4", "group": "OH₂", "length_ang": 1.931, "bond_order": 0.38, "charge": -0.73, "hydrogen_bonds_accepted": 0, "angle_from_the_leaving_atom": 85}, {"atoms": "Si2–F7", "group": "F", "length_ang": 1.73, "bond_order": 0.49, "charge": -0.65, "hydrogen_bonds_accepted": 0, "angle_from_the_leaving_atom": 92}]}, {"point": "saddle 2", "what": "Between the two ends of its descents, H21 moves from O4 to F8.", "unstable_mode_per_cm": "130i", "that_mode_mostly_changes": ["F8–H21", "O4–H21"], "free_energy_at_25_C_kJ_per_mol": {"ωB97M-V": 44.7, "PBE0-D3(BJ)": 52.0, "r²SCAN-D4": 40.3, "LC-ωPBE-D3(BJ)": 53.7, "ωB97M-V in C-PCM": 48.6}, "energy_without_thermal_terms_by_ωB97M-V_kJ_per_mol": -20.0, "centre": "Si2", "centre's_charge": 1.81, "centre's_neighbours": [{"atoms": "Si2–O5", "group": "O(Si), which leaves", "length_ang": 1.67, "bond_order": 0.69, "charge": -1.02, "hydrogen_bonds_accepted": 0}, {"atoms": "Si2–C1", "group": "CH₃", "length_ang": 1.865, "bond_order": 0.79, "charge": -0.92, "angle_from_the_leaving_atom": 121}, {"atoms": "Si2–O3", "group": "OH", "length_ang": 1.688, "bond_order": 0.69, "charge": -0.88, "hydrogen_bonds_accepted": 1, "angle_from_the_leaving_atom": 117}, {"atoms": "Si2–O4", "group": "OH₂", "length_ang": 1.909, "bond_order": 0.4, "charge": -0.73, "hydrogen_bonds_accepted": 1, "angle_from_the_leaving_atom": 86}, {"atoms": "Si2–F7", "group": "F", "length_ang": 1.737, "bond_order": 0.48, "charge": -0.65, "hydrogen_bonds_accepted": 0, "angle_from_the_leaving_atom": 92}], "other_changing_bonds": [{"atoms": "O4–H21", "length_ang": 1.188, "bond_order": 0.44}, {"atoms": "F8–H21", "length_ang": 1.164, "bond_order": 0.39}]}, {"point": "intermediate 2", "what": "an adduct", "molecules": "Si₂CH₈O₃F⁻ + 2 HF + 3 H₂O", "free_energy_at_25_C_kJ_per_mol": {"ωB97M-V": 44.5, "PBE0-D3(BJ)": 51.7, "r²SCAN-D4": 40.5, "LC-ωPBE-D3(BJ)": 53.6, "ωB97M-V in C-PCM": 47.1}, "energy_without_thermal_terms_by_ωB97M-V_kJ_per_mol": -25.1, "centre": "Si2", "centre's_charge": 1.81, "centre's_neighbours": [{"atoms": "Si2–O5", "group": "O(Si), which leaves", "length_ang": 1.674, "bond_order": 0.68, "charge": -1.02, "hydrogen_bonds_accepted": 0}, {"atoms": "Si2–C1", "group": "CH₃", "length_ang": 1.867, "bond_order": 0.78, "charge": -0.92, "angle_from_the_leaving_atom": 121}, {"atoms": "Si2–O3", "group": "OH", "length_ang": 1.688, "bond_order": 0.69, "charge": -0.88, "hydrogen_bonds_accepted": 1, "angle_from_the_leaving_atom": 118}, {"atoms": "Si2–O4", "group": "OH", "length_ang": 1.881, "bond_order": 0.42, "charge": -0.75, "hydrogen_bonds_accepted": 2, "angle_from_the_leaving_atom": 87}, {"atoms": "Si2–F7", "group": "F", "length_ang": 1.748, "bond_order": 0.47, "charge": -0.65, "hydrogen_bonds_accepted": 0, "angle_from_the_leaving_atom": 91}]}, {"point": "saddle 3", "what": "Between the two ends of its descents, Si2–O5 breaks, H21 moves from F8 to O11 and H22 moves from F9 to O5.", "unstable_mode_per_cm": "120i", "that_mode_mostly_changes": ["F9–H22", "O5–H22", "Si2–O5"], "free_energy_at_25_C_kJ_per_mol": {"ωB97M-V": 49.7, "PBE0-D3(BJ)": 55.4, "r²SCAN-D4": 40.9, "LC-ωPBE-D3(BJ)": 56.5, "ωB97M-V in C-PCM": 55.8}, "energy_without_thermal_terms_by_ωB97M-V_kJ_per_mol": -16.6, "centre": "Si2", "centre's_charge": 1.82, "centre's_neighbours": [{"atoms": "Si2–O5", "group": "OH(Si), which leaves", "length_ang": 1.994, "bond_order": 0.34, "charge": -0.91, "hydrogen_bonds_accepted": 0}, {"atoms": "Si2–C1", "group": "CH₃", "length_ang": 1.868, "bond_order": 0.78, "charge": -0.93, "angle_from_the_leaving_atom": 89}, {"atoms": "Si2–O3", "group": "OH", "length_ang": 1.673, "bond_order": 0.72, "charge": -0.92, "hydrogen_bonds_accepted": 0, "angle_from_the_leaving_atom": 84}, {"atoms": "Si2–O4", "group": "OH", "length_ang": 1.673, "bond_order": 0.71, "charge": -0.89, "hydrogen_bonds_accepted": 1, "angle_from_the_leaving_atom": 88}, {"atoms": "Si2–F7", "group": "F", "length_ang": 1.716, "bond_order": 0.5, "charge": -0.66, "hydrogen_bonds_accepted": 0, "angle_from_the_leaving_atom": 175}], "other_changing_bonds": [{"atoms": "O5–H22", "length_ang": 1.138, "bond_order": 0.49}, {"atoms": "F8–H21", "length_ang": 1.087, "bond_order": 0.46}, {"atoms": "F9–H22", "length_ang": 1.223, "bond_order": 0.33}, {"atoms": "O11–H21", "length_ang": 1.276, "bond_order": 0.36}], "other_imaginary_modes_counted_as_real_per_cm": ["4i"]}, {"point": "the products' complex", "molecules": "SiCH₅O₂F + SiH₄O + HF + F⁻ + 3 H₂O", "free_energy_at_25_C_kJ_per_mol": {"ωB97M-V": 11.1, "PBE0-D3(BJ)": 8.0, "r²SCAN-D4": -2.1, "LC-ωPBE-D3(BJ)": 17.3, "ωB97M-V in C-PCM": 14.5}, "energy_without_thermal_terms_by_ωB97M-V_kJ_per_mol": -58.5, "centre": "Si2", "centre's_charge": 1.89, "centre's_neighbours": [{"atoms": "Si2–O5", "group": "OH(Si), which leaves", "length_ang": 3.642, "bond_order": 0, "charge": -0.92, "hydrogen_bonds_accepted": 1}, {"atoms": "Si2–C1", "group": "CH₃", "length_ang": 1.836, "bond_order": 0.81, "charge": -0.95}, {"atoms": "Si2–O3", "group": "OH", "length_ang": 1.622, "bond_order": 0.82, "charge": -0.94, "hydrogen_bonds_accepted": 0}, {"atoms": "Si2–O4", "group": "OH", "length_ang": 1.641, "bond_order": 0.75, "charge": -0.91, "hydrogen_bonds_accepted": 1}, {"atoms": "Si2–F7", "group": "F", "length_ang": 1.63, "bond_order": 0.6, "charge": -0.6, "hydrogen_bonds_accepted": 0}]}], "barrier": {"at_25_C_kJ_per_mol": {"ωB97M-V": 51.7, "PBE0-D3(BJ)": 60.1, "r²SCAN-D4": 51.6, "LC-ωPBE-D3(BJ)": 61.2, "ωB97M-V in C-PCM": 55.8}, "range_over_the_methods_kJ_per_mol": 9.6, "that_range_as_percent_of_ωB97M-V's_barrier": 19, "by_ωB97M-V_it_runs": "from the separate reactants to saddle 1", "its_parts_by_ωB97M-V_kJ_per_mol": {"energy_in_a_vacuum": -73.6, "the_continuum": 57.8, "zero_point_energy": 11.7, "thermal_enthalpy": -0.7, "minus_T_times_entropy": 56.6}, "the_same_rise_by_the_structures'_B3LYP-D4_kJ_per_mol": 63.6}, "rates": [{"celsius": 25, "barrier_by_ωB97M-V_kJ_per_mol": 51.7, "log10_of_the_rate_per_second_with_1_mol_per_L_of_etchant": {"ωB97M-V": 3.7, "PBE0-D3(BJ)": 2.3, "r²SCAN-D4": 3.8, "LC-ωPBE-D3(BJ)": 2.1, "ωB97M-V in C-PCM": 3.0}, "log10_of_the_dilute_rate_constant_from_the_separate_reactants_by_ωB97M-V_L_per_mol_s": 3.7}, {"celsius": 80, "barrier_by_ωB97M-V_kJ_per_mol": 62.3, "log10_of_the_rate_per_second_with_1_mol_per_L_of_etchant": {"ωB97M-V": 3.7, "PBE0-D3(BJ)": 2.4, "r²SCAN-D4": 3.8, "LC-ωPBE-D3(BJ)": 2.3, "ωB97M-V in C-PCM": 3.0}}], "net_reaction": {"about": "That bond's reaction with the neutral reagent, between separate molecules in the continuum with no explicit water, each at 1 mol/L but for water, which is pure. Against eight measured equilibria, ωB97M-V's net reactions are 28 kJ/mol (109%) too favourable for the four in which HF replaces a borate's OH, and 6 (47%) off on average for the rest. Against the NBS tables (Wagman et al., J. Phys. Chem. Ref. Data 11, Suppl. 2, 1982), ωB97M-V in SMD hydrates a lone HF 14 kJ/mol (43%) too weakly, and a water 4 kJ/mol (16%) too strongly, which by itself makes the side with HF too high.", "smiles": "C[Si](O)(O)O[SiH3] + F >> C[Si](O)(O)F + O[SiH3]", "free_energy_at_25_C_kJ_per_mol": {"ωB97M-V": -34.7, "PBE0-D3(BJ)": -32.7, "r²SCAN-D4": -36.9, "LC-ωPBE-D3(BJ)": -32.0, "CCSD(T)": -32.4, "ωB97M-V in C-PCM": -31.3}, "energy_without_thermal_terms_by_ωB97M-V_kJ_per_mol": -27.6}, "other_saddles_or_held_points": {"about": "These are the structures' own B3LYP-D4 energies, with no thermal terms, above the reactants' complex. None is on the paths above.", "list": [{"between": ["the products' complex", "an adduct"], "is_a_saddle": true, "energy_kJ_per_mol": 53.3, "changing_bonds_ang": ["Si–O 2.27"]}]}, "starts_in_the_search": 9566, "series": ["Si–OSiH₃, with OH or CH₃ on the centre, in which what changes is the number of CH₃ groups on the centre", "Si(OH)₂R–OSiH₃, in which what changes is the group R on the centre", "Si(CH₃)(OH)₂–OSiH₃ with each etchant"], "structures_ang": {"the separate cluster": ["C -0.397 -0.706 -1.971", "Si 0.187 -0.639 -0.228", "O 1.637 -1.423 -0.179", "O -0.876 -1.294 0.856", "O 0.368 0.902 0.288", "Si 0.000 2.008 1.450", "H -0.552 -1.749 -2.290", "H -1.351 -0.166 -2.078", "H 0.341 -0.245 -2.646", "H 2.095 -1.509 0.671", "H -1.137 -2.221 0.750", "H 0.542 1.575 2.761", "H 0.614 3.298 1.059", "H -1.471 2.168 1.558"], "the reactants' complex": ["C 1.097 -1.393 -2.192", "Si 1.209 -0.979 -0.401", "O 0.922 0.644 -0.260", "O 0.181 -1.821 0.559", "O 2.713 -1.331 0.156", "Si 3.547 -1.909 1.452", "F -1.971 1.343 2.073", "F -2.638 -0.142 -1.965", "F 0.315 1.509 2.164", "O -2.508 3.102 0.143", "O -2.347 -0.944 0.674", "O -1.147 1.701 -1.702", "H 1.318 -2.459 -2.358", "H 0.084 -1.186 -2.574", "H 1.814 -0.795 -2.778", "H 0.761 1.001 0.649", "H -0.772 -1.527 0.600", "H 4.991 -1.722 1.184", "H 3.262 -3.353 1.644", "H 3.171 -1.172 2.684", "H -1.975 0.670 -1.873", "H -0.768 1.432 2.144", "H -2.126 3.955 0.400", "H -2.353 2.504 0.915", "H -2.272 -0.100 1.175", "H -2.544 -0.679 -0.248", "H -1.610 2.298 -1.050", "H -0.356 1.353 -1.216"], "saddle 1": ["C -0.129 2.497 0.093", "Si -0.315 0.669 0.351", "O -0.813 -0.309 -0.909", "O 1.351 0.210 0.276", "O -0.588 0.078 1.869", "Si -1.878 -0.091 2.878", "F -2.404 1.085 0.411", "F 2.730 0.719 -1.582", "F -3.558 3.119 0.694", "O 1.849 -2.407 0.718", "O 0.526 -2.620 -1.652", "O 2.567 -1.486 -3.170", "H -0.487 3.041 0.982", "H 0.921 2.774 -0.079", "H -0.728 2.838 -0.765", "H -1.767 -0.255 -1.072", "H 1.551 -0.731 0.533", "H -2.917 -0.987 2.316", "H -1.345 -0.723 4.112", "H -2.475 1.212 3.251", "H 2.105 0.503 -0.743", "H -3.048 2.259 0.575", "H 1.366 -2.640 -0.117", "H 1.323 -2.794 1.435", "H -0.012 -1.823 -1.437", "H 1.228 -2.277 -2.253", "H 2.289 -1.212 -4.057", "H 2.659 -0.649 -2.661"], "intermediate 1": ["C -1.050 -0.958 2.710", "Si -0.906 0.231 1.283", "O -1.593 -0.161 -0.203", "O 0.657 -0.735 0.689", "O 0.114 1.545 1.354", "Si -0.090 3.167 1.521", "F -2.278 1.189 1.722", "F 1.619 1.954 -2.103", "F 2.510 0.476 -0.603", "O 0.298 -3.036 -0.555", "O 0.614 -2.175 -3.112", "O -0.450 0.280 -2.678", "H -0.222 -0.788 3.418", "H -1.998 -0.845 3.254", "H -0.964 -1.999 2.361", "H -2.499 0.173 -0.294", "H 1.358 -0.236 0.173", "H 1.247 3.792 1.377", "H -0.989 3.712 0.473", "H -0.636 3.514 2.857", "H 2.064 1.258 -1.379", "H 0.522 -1.624 0.242", "H 0.453 -2.796 -1.507", "H 0.979 -3.692 -0.341", "H 1.550 -2.071 -3.342", "H 0.269 -1.248 -3.001", "H -0.845 0.138 -1.786", "H 0.264 0.938 -2.532"], "saddle 2": ["C 0.030 2.839 0.178", "Si -0.798 1.175 0.022", "O -0.952 0.410 -1.475", "O 0.891 0.301 0.181", "O -1.250 0.299 1.370", "Si -2.659 0.092 2.190", "F -2.387 1.862 -0.125", "F 2.463 0.523 -1.553", "F 2.129 0.926 2.226", "O 0.905 -2.376 0.229", "O -1.315 -2.337 -1.412", "O 3.012 -2.097 -1.577", "H 1.101 2.818 -0.066", "H -0.467 3.583 -0.463", "H -0.070 3.189 1.220", "H -1.752 0.688 -1.946", "H 0.827 -0.695 0.272", "H -3.721 -0.474 1.322", "H -2.385 -0.865 3.290", "H -3.143 1.365 2.780", "H 1.671 0.453 -0.703", "H 1.625 0.681 1.406", "H 0.122 -2.522 -0.353", "H 1.679 -2.416 -0.380", "H -1.192 -1.363 -1.510", "H -1.162 -2.701 -2.297", "H 3.898 -2.240 -1.211", "H 2.903 -1.116 -1.615"], "intermediate 2": ["C 0.185 2.751 -0.011", "Si -0.723 1.120 0.038", "O -0.873 0.159 -1.342", "O 0.866 0.186 0.414", "O -1.323 0.517 1.479", "Si -2.792 0.580 2.213", "F -2.255 1.883 -0.316", "F 2.561 0.220 -1.236", "F 2.013 0.988 2.435", "O 0.505 -2.468 0.852", "O -0.149 -2.462 -1.784", "O 2.419 -1.993 -2.772", "H 1.279 2.661 0.031", "H -0.087 3.305 -0.924", "H -0.140 3.368 0.844", "H -1.673 0.361 -1.849", "H 0.708 -0.775 0.626", "H -3.853 -0.042 1.382", "H -2.675 -0.189 3.478", "H -3.188 1.971 2.544", "H 1.775 0.207 -0.485", "H 1.539 0.670 1.613", "H -0.282 -2.660 1.385", "H 0.227 -2.621 -0.088", "H -0.433 -1.524 -1.671", "H 0.746 -2.390 -2.189", "H 3.074 -2.632 -2.454", "H 2.550 -1.192 -2.213"], "saddle 3": ["C -1.976 -1.989 -1.283", "Si -0.371 -1.128 -0.868", "O 0.746 -1.865 0.135", "O -0.155 0.477 -1.289", "O -1.181 -0.509 0.846", "Si -2.687 0.140 1.125", "F 0.459 -1.616 -2.288", "F -0.380 2.557 0.425", "F 0.193 -0.331 2.756", "O 2.318 1.192 -2.145", "O 1.314 1.816 1.896", "O 3.375 1.035 0.361", "H -2.792 -1.262 -1.431", "H -2.281 -2.662 -0.467", "H -1.891 -2.578 -2.207", "H 1.454 -2.302 -0.359", "H -0.352 1.173 -0.627", "H -3.116 0.938 -0.046", "H -2.607 0.998 2.329", "H -3.679 -0.938 1.361", "H 0.405 2.236 1.106", "H -0.491 -0.463 1.750", "H 2.652 0.522 -2.762", "H 1.397 0.900 -1.921", "H 2.092 1.523 1.340", "H 0.940 0.979 2.301", "H 3.567 0.101 0.537", "H 3.048 1.057 -0.576"], "the products' complex": ["C -0.917 -1.515 -3.169", "Si -0.035 -1.040 -1.630", "O -0.581 -1.904 -0.370", "O -0.065 0.574 -1.338", "O -1.566 1.294 0.708", "Si -3.040 0.557 0.859", "F 1.550 -1.354 -1.845", "F 3.119 -1.043 1.606", "F 0.078 1.055 2.546", "O 0.405 -1.524 2.046", "O 2.472 1.243 1.636", "O 2.251 1.987 -0.952", "H -0.525 -0.952 -4.031", "H -1.992 -1.295 -3.074", "H -0.801 -2.591 -3.374", "H -0.216 -1.749 0.554", "H -0.641 0.896 -0.584", "H -3.456 0.118 -0.494", "H -4.051 1.504 1.393", "H -2.954 -0.613 1.768", "H 2.853 -0.010 1.605", "H -0.904 1.234 1.490", "H 1.376 -1.548 1.923", "H 0.229 -0.579 2.294", "H 1.532 1.236 1.992", "H 2.408 1.570 0.698", "H 2.060 2.928 -1.080", "H 1.411 1.519 -1.175"]}, "run_times": ["search by a learned potential (OrbMol-v2) plus a model of solvation (28 atoms): 637 s on 32 vCPUs (Intel Xeon).", "convergence of saddles, with the descents to their ends, by B3LYP-D4 in C-PCM water, in PySCF, 6 runs (28 atoms): 454 to 946 s each on 8 vCPUs (AMD EPYC, Intel Xeon).", "relaxation of the lowest candidates by B3LYP-D4 in C-PCM water, in PySCF, 5 runs (28 atoms): 287 to 541 s each on 8 vCPUs (AMD EPYC, Intel Xeon).", "vibrations by B3LYP-D4 in C-PCM water, in PySCF, 8 runs (28 atoms): 872 to 2,115 s each on 16 vCPUs (AMD EPYC, Intel Xeon).", "def2-TZVPD single points in PySCF, in four functionals in SMD water, and in ωB97M-V also in C-PCM and a vacuum, 14 runs (2 to 28 atoms): 11 to 1,438 s each on 4 vCPUs (AMD EPYC, Intel Xeon).", "search by a learned potential (OrbMol-v2) plus a model of solvation, 3 runs (14 atoms): 100 to 416 s each on 16 vCPUs (AMD EPYC, Intel Xeon).", "relaxation of the lowest candidates by B3LYP-D4 in C-PCM water, in PySCF, 9 runs (2 to 14 atoms): 12 to 193 s each on 4 vCPUs (AMD EPYC).", "vibrations by B3LYP-D4 in C-PCM water, in PySCF, 6 runs (2 to 14 atoms): 7 to 393 s each on 4 vCPUs (AMD EPYC, Intel Xeon).", "search by a learned potential (OrbMol-v2) plus a model of solvation, 3 runs (2 to 10 atoms): 11 to 195 s each on 4 vCPUs (AMD EPYC)."]}